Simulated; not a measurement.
{"formula": "FePt2Cu", "space_group": "P4/mmm", "property": "surface energy and work function", "of": {"face": "(0 0 1)", "terminations": ["FeCu, with 2 Pt at 1.77 Å beneath it as cut", "2 Pt, with FeCu at 1.77 Å beneath it as cut"]}, "method": {"name": "r²SCAN on a slab", "program": "dft", "known_error": "In our r²SCAN tests on four faces of Fe and Ni, work functions were 0.25 to 1.0 eV too low, and Fe's mean surface energy matched measurement; other magnets' are untested."}, "notes": ["Those differ slightly, which adds to the error of any difference between the runs, and can by itself fail a check.", "The slab was started in the crystal's magnetic order, and no other was tried at the face.", "The surface stress is rough: in our test on one face of a metal, it went from 0.8 to 1.9 N/m with the mesh and the thickness.", "The moments are sizes, for each element's outermost atoms, however deep those lie. Each is within a sphere whose radius is about 0.4 of its atom's shortest bond, so a change in that bond at the face changes the value by that alone.", "The cut breaks 25.8 Fe–Pt (2.64 Å) and 25.8 Pt–Cu (2.64 Å) bonds per nm², for the two new faces together.", "The slab's two sides differ, so its energy and stress are their means, and any pair of numbers is in the order of the terminations.", "The slab is bare and stoichiometric. A learned potential (PET-OMat) chose its cut and starting positions, from which r²SCAN relaxed it, with its middle held. A reconstruction may have been missed, and no other thickness was tried.", "The values leave out spin–orbit coupling.", "The remaining notes are on the crystal's structure and ground state.", "r²SCAN puts the magnetic metals Cr, Fe and Co too low in energy beside many of their compounds, so one that has been made can seem unstable, most of all where that element is among its competing phases.", "r²SCAN can give a metal moments that are too large, or that the real one lacks, and can choose the wrong order."], "caution": "Some of these results are doubtful; see the notes after them.", "structure": {"cell": {"a": 3.936, "c": 3.533}, "sites": [["Fe", "1a", 0, 0, 0], ["Pt", "2e", 0, 0.5, 0.5], ["Cu", "1c", 0.5, 0.5, 0]], "relaxed_in": "r²SCAN", "starting_structure": "a calculated one from the Materials Project", "slab": {"atoms": 24, "thickness_A": 10.6, "surface_cell": {"a": 5.57, "b": 5.57, "gamma": 90.0}}}, "values": {"mean_surface_energy_J_per_m2": 2.38, "work_function_eV": [4.23, 5.3], "mean_tensile_surface_stress_averaged_over_directions_N_per_m": 2.3, "outer_atoms_move_out_from_slab_middle_A": [{"Fe": -0.07, "Cu": -0.04}, {"Pt": -0.05}], "moment_within_spheres_of_topmost_atoms_μB": [{"Fe": 3.41}, {"Fe": 3.53}], "their_moment_within_spheres_in_the_crystal_μB": [{"Fe": 3.5}, {"Fe": 3.5}]}, "ground_state": {"method": "r²SCAN", "program": "dft", "energy_above_hull_meV_per_atom": 21, "magnetic_order": "antiferromagnetic"}, "notes_on_the_results": {"notes": ["The final run lies 0.07 J/m² above the end of the relaxation, so it may be in another state of its spins or orbitals, in which the atoms weren't relaxed.", "The final run leaves forces of up to 0.16 eV/Å, so the moves are rough.", "Another cut of this face gives 2.24 J/m².", "The remaining notes are on the crystal's structure and ground state.", "The crystal lies 21 meV per atom above another structure of this formula, one from OQMD in space group I4/mmm."]}, "run_times": {"this_property": ["The learned potential PET-OMat, first guess at the structure, which DFT may not use (8 atoms): 10 s on 4 vCPUs (AMD EPYC).", "The learned potential PET-OMat, screening and relaxations of candidate slabs, 3 runs (at most 96 atoms): from 19 s (1 face) to 1.8 min (13 faces) on 16 vCPUs, summing to 2.5 min.", "r²SCAN relaxation in a fixed cell, 3 runs (spin-polarised, cell with vacuum, 4 steps): from 59 s (24 atoms, 49 k-points) to 77 s (40 atoms, 35 k-points) on 16 vCPUs (AMD EPYC), summing to 3.3 min.", "r²SCAN single point, 6 runs (spin-polarised): from 20 s (8 atoms, 1,900 k-points) to 5.3 min (40 atoms, 70 k-points, cell with vacuum) on 16 vCPUs (AMD EPYC), summing to 10 min.", "r²SCAN relaxation in a fixed cell, with its SCF unconverged (24 atoms, 49 k-points, spin-polarised, cell with vacuum): 9.6 min on 16 vCPUs (AMD EPYC).", "r²SCAN relaxation in a fixed cell (24 atoms, 49 k-points, spin-polarised, cell with vacuum, 3 steps): 21 min on 16 vCPUs (AMD EPYC).", "r²SCAN single point (24 atoms, 100 k-points, spin-polarised, cell with vacuum): 5.4 min on 16 vCPUs (AMD EPYC).", "Together these used 14 vCPU-hours.", "These runs were for 4 cuts of its faces together."]}}